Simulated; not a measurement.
{"formula": "Cu3AuGe", "space_group": "Cmcm", "property": "orbital make-up of the electronic states", "method": {"name": "r²SCAN, with Löwdin's projections of the states", "program": "our DFT code", "known_error": "In our tests on 61 crystals, our DFT code and VASP agreed within 0.05 eV on a centre and 1 point on a share nine times in ten, but another choice of orbitals often changes a share by 10 to 60% of itself, and typically moves a centre by 0.1 eV, or by 0.3 for an early metal's d and 0.7 for a metal's p."}, "notes": ["Our DFT code projects the states on free atoms' orbitals, made orthogonal by Löwdin's method, and our own script averages over energy, so counts and shares are approximate.", "A shell's centre is the mean energy of the middle 80% of its filled states, over all its element's atoms, and its marks are the means around their 10% and 90% points. Its count includes its share of the bonds, so a formally empty shell has one too.", "Energies are from the Fermi level, and states are counted down to −12 eV, or −17 for Ge 4s and Ge 4p. A shell may have gaps between its marks, so its centre is a mean and needn't be a level. Weight in a distant band can pull a mark far out, and the centre too.", "Densities of states are of both spins, and are converged to about 5%, except beside narrow peaks and in dips. Those at the Fermi level are averaged over about 0.1 eV, so beside a steep edge they take in its tail.", "The rest of the states lies in shells that aren't named, such as most elements' outer s, or in no orbital, as between the atoms. Most metals' empty p shells aren't projected on, so their neighbours' counts and shares take in part of that weight.", "These states are calculated without spin–orbit coupling, which would split Au 5d."], "structure": {"cell": {"a": 3.899, "b": 13.075, "c": 5.408}, "sites": [["Cu", "4c", 0, 0.2024, 0.25], ["Cu", "8f", 0, 0.3817, 0.5028], ["Au", "4c", 0, 0.0064, 0.25], ["Ge", "4c", 0, 0.8082, 0.25]], "relaxed_in": "r²SCAN", "starting_structure": "a calculated one from the Alexandria database"}, "values": {"filled_shells": {"Cu 3d": {"electrons_per_atom": 9.8, "centre_eV": -3.21, "lower_mark_eV": -4.8, "upper_mark_eV": -2.2}, "Au 5d": {"electrons_per_atom": 9.7, "centre_eV": -5.01, "lower_mark_eV": -6.6, "upper_mark_eV": -2.7}, "Ge 4s": {"electrons_per_atom": 1.6, "centre_eV": -9.15, "lower_mark_eV": -11.6, "upper_mark_eV": -1.8}, "Ge 4p": {"electrons_per_atom": 3.4, "centre_eV": -4.29, "lower_mark_eV": -7.4, "upper_mark_eV": -0.7}}, "states_at_the_fermi_level_per_eV_per_atom": 0.27, "mean_states_per_eV_per_atom_in_ranges_from_the_fermi_level": {"−1.5 to 0 eV": 0.36, "−0.3 to 0 eV": 0.3, "0 to 0.3 eV": 0.24, "0 to 1.5 eV": 0.23}, "shares_at_the_fermi_level_percent": {"Ge 4p": 34, "Cu 3d": 23, "Au 5d": 6, "Ge 4s": 5, "the rest": 32}, "states_at_the_fermi_level_per_eV_per_atom_of_its_element": {"Cu 3d": 0.1, "Au 5d": 0.084, "Ge 4s": 0.072, "Ge 4p": 0.46}}, "ground_state": {"method": "r²SCAN", "program": "our DFT code", "energy_above_hull_meV_per_atom": 89, "magnetic_order": "none"}, "notes_on_the_results": {"notes": ["Within 1.5 eV of the Fermi level the density of states, per eV and atom and averaged over about 0.1 eV, is highest (0.46) at −1.35 eV. Within 1.5 eV of the Fermi level it is lowest (0.21) at +0.40 eV."]}, "run_times": {"this_property": ["Our DFT code, r²SCAN single point with density of states (10 atoms, 700 k-points, 3,888-point k-mesh for the density of states): 37 s on 16 vCPUs (AMD EPYC)."]}}